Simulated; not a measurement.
{"formula": "Ba5As4", "space_group": "Cmce", "property": "surface energy and band edges", "of": {"face": "(1 0 0)", "termination": "As, with 2 Ba at 0.86 Å beneath it as cut"}, "method": {"name": "r²SCAN+rVV10 on a slab, with HSE06 for the band edges that are marked so", "program": "dft", "known_error": "In our tests on ten faces, ionisation energies were on average 0.4 eV off in HSE06 and 0.8 in r²SCAN, and up to 1.1 and 1.7 too low (MgO), and seven faces' affinities 0.3 and 0.4 eV off on average, and up to 0.9 and 1.2; the surface energy is untested."}, "notes": ["The cut breaks 10.9 Ba–As (3.30 Å) bonds per nm², for the two new faces together.", "The slab is bare and stoichiometric. A learned potential (PET-OMat) chose its cut and starting positions, from which r²SCAN+rVV10 relaxed it, with its middle held. A reconstruction may have been missed."], "caution": "The crystal's structure or ground state is in some doubt; see the notes after the results.", "values": {"surface_energy_J_per_m2": 0.74, "ionisation_energy_eV": 4.23, "electron_affinity_eV": 3.42, "ionisation_energy_hse06_eV": 4.33, "electron_affinity_hse06_eV": 3.18, "gap_at_face_eV": 0.8, "tensile_surface_stress_averaged_over_directions_N_per_m": 0.2, "outer_atoms_move_out_from_slab_middle_A": {"As": -0.17}}, "structure": {"cell": {"a": 16.849, "b": 8.544, "c": 8.618}, "sites": [["Ba", "4a", 0, 0, 0], ["Ba", "16g", 0.1469, 0.1689, 0.3357], ["As", "8d", 0.198, 0, 0], ["As", "8f", 0, 0.1051, 0.6042]], "relaxed_in": "r²SCAN+rVV10", "starting_structure": "a calculated one from the Open Quantum Materials Database", "slab": {"atoms": 54, "thickness_A": 25.3, "surface_cell": {"a": 8.54, "b": 8.62, "gamma": 90.0}}}, "ground_state": {"method": "r²SCAN+rVV10", "program": "dft", "energy_above_hull_meV_per_atom": 0, "magnetic_order": "none"}, "notes_on_the_results": {"notes": ["The remaining notes are on the crystal's structure and ground state.", "At its size, the gap in r²SCAN+rVV10 is typically 20 to 40% too narrow, by our tests, and can be under half the real one."]}, "run_times": {"this_property": ["The learned potential PET-OMat, first guess at the structure, which DFT may not use (18 atoms): 10 s on 4 vCPUs (AMD EPYC).", "The learned potential PET-OMat, screening and relaxations of candidate slabs, 3 runs (at most 128 atoms): from 35 s (1 face) to 7.5 min (13 faces) on 16 vCPUs, summing to 9.5 min.", "r²SCAN+rVV10 relaxation in a fixed cell, 6 runs (cell with vacuum): from 29 s (36 atoms, 9 k-points, 5 steps) to 4.8 min (108 atoms, 6 k-points, 7 steps) on 16 vCPUs (AMD EPYC), summing to 11 min.", "r²SCAN+rVV10 single point, 13 runs: from 9 s (18 atoms, 4×4×4 k-mesh) to 3.5 min (54 atoms, 42 k-points, cell with vacuum) on 16 vCPUs (AMD EPYC), summing to 12 min.", "r²SCAN+rVV10 single point, 2 runs (36 atoms, 4 k-points, cell with vacuum): 33 to 40 s each on 4 vCPUs (AMD EPYC).", "r²SCAN+rVV10 single point with band energies, 3 runs (cell with vacuum): from 85 s (54 atoms, 16 k-points, bands at 16 k-points) to 5.7 min (108 atoms, 6 k-points, bands at 14 k-points) on 16 vCPUs (AMD EPYC), summing to 9.3 min.", "r²SCAN+rVV10 single point with band energies (18 atoms, 36 k-points, bands at 1 k-point): 25 s on 4 vCPUs (AMD EPYC).", "HSE06 single point with band energies (18 atoms, 36 k-points, bands at 5 k-points): 40 s on 32 vCPUs (AMD EPYC).", "HSE06 single point, 2 runs (36 atoms, 4 k-points, cell with vacuum): 64 to 74 s each on 16 vCPUs (AMD EPYC).", "Together these used 12 vCPU-hours.", "These runs were for 4 cuts of its faces together."]}}